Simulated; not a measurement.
{"formula": "Y2Rh2Pd", "space_group": "P4/mbm", "property": "relaxed structure and formation energy", "method": {"name": "r²SCAN", "program": "dft", "known_error": "On alloys and other crystals with few anions or none in our tests, it missed measured formation enthalpies by 0.05 eV per atom and volumes by 1.5% on average. Its competing phases and elements may have used any of our builds. Put on one zero, their energies agreed within 0.13 meV per atom in nine of ten, but about one magnetic run in fifty ended in another state."}, "notes": ["A learned potential took the relaxation's first steps, and DFT finished it. No distortion of lower symmetry was looked for, except any that an order of spins or orbitals brings, so the crystal may be unstable against one.", "The hull is built from a list of measured and predicted phases of these elements, in the same method. Most of those were relaxed by a learned potential and then loosely by DFT, which in a few left the potential's cell as it was.", "In our tests the cohesive energies of 22 transition metals missed by 0.4 eV per atom on average, and a compound carries its elements' errors in proportion.", "The states at the Fermi level are averaged over about 0.1 eV.", "The formation energy is relative to hcp Y (ferromagnetic in r²SCAN, unlike the real metal; the moments lower that metal by about 40 meV per Y atom), fcc Rh and fcc Pd (ferromagnetic in r²SCAN, unlike the real metal; the moments lower that metal by about 10 meV per Pd atom).", "Our list of phases has no other structure of this formula, so none was compared."], "caution": "Some of these results are doubtful; see the notes after them.", "structure": {"cell": {"a": 7.157, "c": 3.832}, "sites": [["Y", "4g", 0.177, 0.677, 0], ["Rh", "4h", 0.3694, 0.8694, 0.5], ["Pd", "2b", 0, 0, 0.5]], "relaxed_in": "r²SCAN", "before_relaxation": {"source": "a calculated one from the Alexandria database", "space_group": "P4/mbm", "cell": {"a": 7.199, "c": 3.879}, "sites": [["Y", "4g", 0.1763, 0.6763, 0], ["Rh", "4h", 0.3693, 0.8693, 0.5], ["Pd", "2b", 0, 0, 0.5]]}}, "values": {"formation_energy_eV_per_atom": -0.782, "energy_above_hull_meV_per_atom": 74, "cohesive_energy_eV_per_atom": 5.43, "band_gap_eV": 0.0, "states_at_fermi_level_per_eV_per_atom": 0.35, "unenhanced_sommerfeld_coefficient_mJ_per_K2_per_mol_of_atoms": 0.82, "density_g_per_cm3": 8.29, "volume_Å3_per_atom": 19.63, "magnetic_order": "none", "dimensions_of_bonding": 3, "is_polar": false, "nearest_neighbours_Å": {"Rh–Rh": 2.64, "Y–Rh": 2.73, "Rh–Pd": 2.8}, "neighbours": {"Y": "6 Rh (2 at 2.73 and 4 at 2.94 Å), 4 Pd at 3.26 Å and 1 Y at 3.58 Å", "Rh": "1 Rh at 2.64 Å, 6 Y (2 at 2.73 and 4 at 2.94 Å) and 2 Pd at 2.80 Å", "Pd": "4 Rh at 2.80 Å and 8 Y at 3.26 Å [distorted cuboctahedron]"}, "shortest_distances_of_other_pairs_Å": {"Pd–Pd": 3.83}, "lowest_mixture_of_other_formulas": [{"formula": "YRh", "space_group": "Pm-3m", "share_of_atoms": 0.533, "formation_energy_eV_per_atom": -0.874, "structure_is_from": "the Materials Project"}, {"formula": "YPd3", "space_group": "Pm-3m", "share_of_atoms": 0.267, "formation_energy_eV_per_atom": -0.883, "structure_is_from": "the Materials Project"}, {"formula": "YRh2", "space_group": "Fd-3m", "share_of_atoms": 0.2, "formation_energy_eV_per_atom": -0.774, "structure_is_from": "the Materials Project"}], "energy_above_that_mixture_meV_per_atom": 74}, "notes_on_the_results": {"notes": ["In a separate calculation of its elastic constants at 0 K, a strain lowered the structure's energy, so it came out mechanically unstable. These values are for it undistorted.", "No lower state came from starting with parallel spins."]}, "run_times": {"relaxation_and_ground_state": ["The learned potential PET-MAD, first guess at the structure, which DFT may not use (10 atoms): 15 s on 4 vCPUs (AMD EPYC).", "r²SCAN single point, 5 runs (10 atoms): from 11 s (160 k-points, light settings) to 22 s (448 k-points) on 4 vCPUs, summing to 74 s.", "r²SCAN relaxation (10 atoms, 192 k-points, 6 steps): 26 s on 4 vCPUs (Intel Xeon).", "r²SCAN relaxation (10 atoms, 448 k-points, 5 steps): 11 s on 16 vCPUs (Intel Xeon).", "r²SCAN single point with band energies (10 atoms, 216 k-points, bands at 138 k-points): 7 s on 16 vCPUs (AMD EPYC).", "Together these used 12 vCPU-minutes."]}}